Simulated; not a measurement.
{"formula": "Zr4InGaC2", "space_group": "P-6m2", "property": "Bader charges", "method": {"name": "r²SCAN, with Bader's analysis of the density", "program": "our DFT code", "known_error": "In our tests on over 100 crystals, our DFT code's and VASP's mean charges of an element differed by 0.01 e in the median, and by about 0.3 e at most, in perchlorates, where our DFT code's match a calculation with all the electrons."}, "notes": ["A Bader charge is not an oxidation state: in a salt it's usually smaller, and in an alloy it also counts how the atoms share the space.", "Our own script averages the atoms' charges, and gives any maximum of the density on a bond between two like atoms of a non-metal or metalloid to those atoms.", "Electrons between the atoms, as in an electride, count as an atom's unless the density has a maximum there."], "values": {"mean_charges_e": {"Zr": 1.63, "In": -0.96, "Ga": -1.1, "C": -2.22}, "mean_basin_volumes_Å3": {"Zr": 14.3, "In": 29.1, "Ga": 25.5, "C": 14.8}}, "structure": {"cell": {"a": 3.348, "c": 14.592}, "sites": [["Zr", "2g", 0, 0, 0.3442], ["Zr", "2h", "1/3", "2/3", 0.1726], ["In", "1a", 0, 0, 0], ["Ga", "1d", "1/3", "2/3", 0.5], ["C", "2i", "2/3", "1/3", 0.2576]], "relaxed_in": "r²SCAN", "starting_structure": "a calculated one from the Open Quantum Materials Database"}, "ground_state": {"method": "r²SCAN", "program": "our DFT code", "energy_above_hull_meV_per_atom": 38, "magnetic_order": "none"}, "run_times": {"this_property": ["Our DFT code, r²SCAN single point with Bader charges (8 atoms, 900 k-points): 29 s on 4 vCPUs (AMD EPYC)."]}}